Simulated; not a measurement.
{"formula": "Na2Cu(AsO4)(CO3)", "space_group": "P2_1/m", "property": "altermagnetism and spin splitting", "method": {"name": "r²SCAN", "program": "dft", "known_error": "Its classing of a given order agreed with a second analysis for all 137 antiferromagnets in our tests, so it is as sure as the calculated order and structure."}, "notes": ["In the calculated order, spins are opposed in half of the Cu–Cu pairs at 4.84 Å and in half at 5.18 Å. The real crystal's pattern can be another.", "The remaining notes are on the crystal's structure and ground state.", "r²SCAN can choose the wrong magnetic order, or give one to a crystal that really has none."], "caution": "The crystal's structure or ground state is in some doubt; see the notes after the results.", "structure": {"cell": {"a": 5.198, "b": 6.554, "c": 8.989, "beta": 91.4}, "sites": [["Na", "4f", 0.2348, 0.0063, 0.2675], ["Cu", "2e", 0.2118, 0.25, 0.8474], ["C", "2e", 0.2797, 0.25, 0.5773], ["As", "2e", 0.7085, 0.25, 0.0751], ["O", "2e", 0.0539, 0.25, 0.6348], ["O", "2e", 0.3156, 0.25, 0.4411], ["O", "2e", 0.3817, 0.25, 0.0495], ["O", "2e", 0.4663, 0.25, 0.6762], ["O", "2e", 0.8438, 0.25, 0.9071], ["O", "4f", 0.2005, 0.5479, 0.8199]], "relaxed_in": "r²SCAN", "starting_structure": "a calculated one from the Materials Project"}, "values": {"is_altermagnet": false, "largest_spin_moment_within_a_sphere_μB": 0.97}, "ground_state": {"method": "r²SCAN", "program": "dft", "energy_above_hull_meV_per_atom": 5, "magnetic_order": "antiferromagnetic"}, "notes_on_the_results": {"notes": ["It isn't an altermagnet, since a translation takes one spin's atoms to the other's, which makes the two spins' bands the same at every k-point. None of the orders that were searched is one.", "The remaining notes are on the crystal's structure and ground state.", "Without a U, the gap in r²SCAN of a compound with moments on an open d shell can be several times too narrow."]}}